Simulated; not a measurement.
{"material": "amorphous SiO₂/largely crystalline HfO₂ with an oxide layer of 75% Ca and 25% V", "family": "dipole layers between amorphous silica and largely crystalline hafnia", "design": {"dopant": "Ca", "codopant": "V", "share": 25}, "added_cations_1e14_per_cm2": {"Ca": 5.44, "V": 1.81}, "method": "Learned potentials made this structure. NEP89 quenched the two films, and PET-MAD relaxed them, and then, with every mass set to 25 u, melted the middle of the stack at 5000 K, held it at 3200 K for 4.5 ps, cooled it to 1400 K in 9 ps and then to 100 K, and relaxed it. r²SCAN in our DFT code at 500 eV (PAW, Γ point, dipole correction) then relaxed it for up to 12 steps, towards 0.12 eV/Å. Atoms tagged 0 stayed where the potentials put them, and those tagged 2 moved as one body. The undoped stacks' and crystalline oxides' values were calculated beforehand in our DFT code, with the same PAW files. A threshold shift is the vacuum step of a blank, which is the same stack with a layer of HfO₂, less this stack's.", "check_against_measurements": {"summary": "This method missed its check against measured shifts twice. At first, against the stack with no layer, only three of La, Al, Y, Mg and Sc had the right sign, where four were asked. The blank was brought in after that, and Ti, Ta, Sr and three lanthanides were tried, the last with Y standing in for them in the melt. Differences between layers were then 0.32 V off (root mean square), where 0.25 was allowed and predicting no change gives 0.44. Against the blank, ten of the 11 shifts were too negative, and two of the three measured as positive weren't reproduced. The most negative shift was about twice the largest reported for it, and for the four new elements with negative measured shifts, differences were no better than predicting none. So the check supports a large change's direction, and not its size. Most measured doses are unknown, and two values are inferred from abstracts. The other elements, and the gap, thickness and energy, are unchecked.", "properties": {"threshold shift": {"bar": "missed, with differences between layers 0.32 V off, where 0.25 was allowed and predicting no change gives 0.44, and two of three measured positive shifts not reproduced", "least_change_taken_as_resolved": "0.75 V"}}}, "limits": "There is no silicon channel, gate metal or fixed charge, and the layer was put at the interface by hand. The potentials have no explicit long-range electrostatics. PET-MAD's energies favour large dipoles more than r²SCAN's do, so it probably exaggerates differences between layers. The slab's free faces can set its gap. The melt's height is fixed by an assumed volume for each oxide, which the added thickness mostly repeats.", "zero_of_the_shifts": "The blank only adds HfO₂ to HfO₂, which should shift nothing, yet its vacuum step lies 0.26 ± 0.05 V from that of the stack with no layer, for an unknown cause. So the zero of these shifts is unsure by about that much, and those from the blank were mostly more negative than the measured ones.", "cells": 127, "threshold_shift_V": {"mean": -0.585, "standard_error": 0.078}, "added_thickness_angstrom": {"mean": 2.359, "standard_error": 0.026}, "slab_gap_r2SCAN_plus_HSE06_opening_eV": {"mean": 3.513, "standard_error": 0.054}, "energy_per_cation_from_crystalline_oxide_eV": {"mean": -0.68, "standard_error": 0.03}, "single_cells_shifts_V": [0.03, -1.19, 0.03, -1.39, -0.37, -0.57, 0.09, 0.0, -2.03, -1.2, -1.07, -1.17, 0.07, -0.49, 0.28, 0.33, -1.49, -0.47, 0.96, 0.53, -0.32, 0.56, 1.36, -1.34, -0.91, -0.42, -2.94, -2.41, -1.06, -0.33, 0.46, -1.52, 0.18, 0.41, -0.45, -2.25, -0.92, -1.12, -0.04, -0.48, -2.16, -0.08, -1.61, -0.67, -0.22, -1.64, -0.17, -0.04, -0.25, -0.67, -1.15, -0.52, -1.59, -1.01, -0.34, -1.15, -1.6, 0.88, -0.28, -1.28, -2.21, -1.2, -1.07, -0.5, -0.75, -0.37, 0.12, -0.41, 0.44, 0.4, 0.2, 0.94, -0.92, 0.08, -0.76, -0.45, -2.03, -2.51, -0.82, 0.03, -1.66, -0.53, -0.87, -0.8, -3.15, -1.1, -1.15, -0.91, 0.73, -0.11, -1.01, 1.04, -0.69, -0.1, -0.01, -0.84, -1.63, -0.23, -0.16, 0.58, -1.29, 0.59, -1.29, 0.33, -1.03, -1.55, -1.22, -0.54, -1.93, -0.91, 0.09, 0.26, 0.47, 0.6, -1.06, -0.23, -0.43, -0.1, -1.07, 0.62, 0.69, 0.82, 0.04, -1.16, -1.74, 0.59, -1.23], "report": "Means over 127 cells, each ± its standard error. Learned potentials melted, quenched and relaxed them, and r²SCAN relaxed their middles further.\nLeft out: 1 because an atom of the melt reached an outer face.\nThreshold shift from the blank: −0.58 ± 0.08 V. Single cells scatter by 0.88 V, with quartiles of −1.16, −0.50 and +0.03 V.\nThat is a dipole of −0.21 ± 0.03 D for each added cation, counted positive where the hafnia's side is positive.\nFrom the stack with no layer, the shift would be −0.33 ± 0.08 V. The check against measurements didn't settle which zero is better.\nFormal ionic charges on the same atoms, with no electronic screening, would give −0.51 ± 0.32 V from the blank.\nIn 4 of the cells, HSE06 at fixed atoms moves the shift by −0.02 ± 0.01 V. That isn't included.\nNo measured shift was compared for Ca.\nNo measured shift was compared for V.\nCa: effective coordination number 4.8, with Ca–O bonds of 2.34 Å. Of its oxygens, 49% also bind Si and 50% Hf. Its depths have a standard deviation of 2.0 Å.\nV: effective coordination number 3.9, with V–O bonds of 1.72 Å. Of its oxygens, 20% also bind Si and 52% Hf. Its depths have a standard deviation of 1.5 Å.\nAgainst the stack with no layer, Si–O–Si bridges change by −1.3 ± 0.2 a cell, and oxygens on just one Si by +2.8 ± 0.4. Against the blank, whose HfO₂ itself opens about two bridges, they change by +0.8 ± 0.2 and −1.3 ± 0.4.\nThickness added to the stack with no layer: +2.36 ± 0.03 Å. The melt was held 2.39 Å taller, by an assumed 33.0 Å³ for each added cation with its oxygen, so this thickness mostly repeats an input.\nGap of the whole slab: 3.51 ± 0.05 eV, against 5.09 in the blank. It is r²SCAN's mean of 2.22 eV, plus the 1.30 eV that HSE06 adds in 4 of the cells.\nIn r²SCAN the highest filled state lies 94% on O, with 30% in the two unmelted outer layers. In r²SCAN the lowest empty state lies 70% on V, 26% on O, with 0% in the two unmelted outer layers. A state's shares are as our DFT code divides it among the atoms, and another division would give other shares.\nEnergy to take in a cation from CaO (space group 225, relaxed in r²SCAN in VASP) and V₂O₅ (space group 59, relaxed in r²SCAN in VASP): −0.68 ± 0.03 eV. It includes what the fast quench leaves in the glass.\nr²SCAN's root mean square force on the melted atoms was 0.22 eV/Å before it relaxed them. The largest force left in a cell has a median of 0.10 eV/Å, and is at most 3.66.", "run_times": ["melt and quench of 2 cells with the learned potential PET-MAD, 64 runs (163 atoms): 2,409 to 5,309 s each on 4 vCPUs (AMD EPYC, Intel Xeon).", "r²SCAN relaxation in our DFT code, 127 runs (163 atoms): 123 to 1,104 s each on 16 vCPUs (AMD EPYC, Intel Xeon).", "HSE06 single point in our DFT code, 4 runs (163 atoms): 705 to 958 s each on 16 vCPUs (AMD EPYC, Intel Xeon)."]}